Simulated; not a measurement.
{"formula": "Ca6NiAs2", "space_group": "P-62m", "property": "magnetic ground state among collinear orders", "method": {"name": "r²SCAN+rVV10", "program": "dft", "known_error": "On metals of V to Ni other than oxides and halides in our tests, it told rightly whether a magnet has a net moment or is an antiferromagnet in 82 of 96, made strong magnets' net moments 14% too large on average, and gave moments to 13 of 22 that have no magnetic order. Its competing phases and elements may have used any of our builds. Put on one zero, their energies agreed within 0.13 meV per atom in nine of ten, but about one magnetic run in fifty ended in another state."}, "notes": ["The moments are spins alone, and a site's is that within a sphere whose radius is about 0.4 of its atom's shortest bond.", "A label such as Ca1 counts that element's sites, in the structure's order.", "Plain r²SCAN's moments in the antiferromagnetic metals that we tested were about right where the measured ones are large, but 1 to 2 μB too high where those are about 2 μB or less. Plain r²SCAN also gives moments, small or large, to many metals that have no magnetic order."], "caution": "Some of these results are doubtful; see the notes after them.", "values": {"magnetic_order": "antiferromagnetic", "kind_of_order_is_decided_in_this_method": false, "net_moment_μB_per_formula_unit": 0.0, "site_moments_μB": {"Ca1": [0.04, -0.04, 0.01, -0.01], "Ca2": [0.03, -0.03, 0.02, -0.02], "Ni": [0.13, -0.13]}, "list_of_orders": [{"order": "the ground state's order (spins opposed in 2/3 of the Ni–Ni pairs at 7.88 Å)", "energy_meV_per_magnetic_atom": -1.0}, {"order": "parallel spins", "energy_meV_per_magnetic_atom": 0}]}, "structure": {"cell": {"a": 7.879, "c": 4.387}, "sites": [["Ca", "3f", 0.4146, 0, 0], ["Ca", "3g", 0.7475, 0, 0.5], ["Ni", "1a", 0, 0, 0], ["As", "2d", "1/3", "2/3", 0.5]], "relaxed_in": "r²SCAN+rVV10", "starting_structure": "a calculated one from the Alexandria database"}, "ground_state": {"method": "r²SCAN+rVV10", "program": "dft", "energy_above_hull_meV_per_atom": 86}, "notes_on_the_results": {"notes": ["By their coarse meshes of k-points, the list's energies can be several meV off.", "The magnetic order is undecided, since the lowest states are too close to rank with confidence. One of them has a net moment of 0.7 μB per formula unit, and the values are for another. Spins are parallel out to 4.39 Å, and opposed in 2/3 of the Ni–Ni pairs at 7.88 Å and in none at 8.77 Å. Each spin is spread over several atoms or lies between them. The spin density's absolute value adds up to 0.96 μB per formula unit, and the moments within atomic spheres, without their signs, to 0.28. The state that counts as parallel spins has a net moment of 0.72 μB per formula unit, though part of that state's own spin density is opposed, so that its absolute value adds up to 1.06. DFT often gives a metal weak moments that the real one lacks, so this one's may not be real.", "This is the lowest state found from 11 collinear starts. The list's distances and energies, per Ni, are from rougher runs with fewer k-points, on the structure relaxed from parallel spins. With the full k-points, and relaxed only where that promised a gain, this state lies 2.4 meV per Ni below parallel spins. Relaxing this order promised next to no gain, so its structure is the one to which the parallel start relaxed. Most of the moment lies outside the spheres of the atoms that count as magnetic, so these energies aren't couplings between those atoms' spins. The list leaves out the starts that lost their opposed spins, or that were compared only on other k-points."]}}